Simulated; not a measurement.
{"formula": "La4PdS7", "space_group": "C2/m", "property": "optical response and colour of a metal", "method": {"name": "r²SCAN", "program": "dft", "known_error": "In our tests on 21 metals, its reflectance near 633 nm missed the measured one by 4 percentage points in the median, but by 19 to 28 in copper, TiN and AuAl₂, and in an earlier test by 38 in VN."}, "notes": ["The spectrum is that of independent particles, without local fields or spin–orbit coupling. The free electrons' damping isn't calculated, but taken as 0.1 eV. The transitions between bands are smeared by 0.1 eV, and their lifetimes, which would smooth peaks and dips, are left out.", "A reflectance is a flat surface's at normal incidence, and the colour is that of its mirror reflection in daylight. They and ε are means over polarisations. The film is free-standing and has that mean ε, and the sunlight is AM1.5G. The sphere is far smaller than the wavelength, and a value for a range is a mean over photon energy.", "r²SCAN misplaces the f levels of La, so the transitions from or to them are unreliable."], "caution": "Some of these results are doubtful; see the notes after them.", "values": {"unscreened_plasma_energy_of_free_electrons_eV": null, "polarisation_of_plasmon_and_onset": "none, as they are those of the mean ε", "lowest_plasmon_eV": null, "interband_onset_eV": 0.45, "reflectance_percent": {"450 nm": 28, "550 nm": 24, "633 nm": 23, "650 nm": 23}, "permittivity_at_633_nm": {"ε1": 7.5, "ε2": 1.9}, "interband_ε2": {"0.5 eV": 1.5, "0.75 eV": 2.8, "1 eV": 2.1, "1.25 eV": 2.5, "1.5 eV": 2.6, "2 eV": 1.8, "3 eV": 4.3, "5 eV": 7.7}, "colour_CIELAB": {"L*": 56, "a*": 1, "b*": -6, "C*": 6}, "sunlight_absorbed_by_an_opaque_piece_percent": 75, "daylight_through_a_10_nm_film_percent": 73, "width_of_hyperbolic_range_eV": 0.0, "absorption_of_a_small_sphere_in_water_um2_per_um3": {"400 to 700 nm": 4.1, "700 to 1350 nm": 2.4}, "mean_interband_ε2_from_800_to_2500_nm": 2.4}, "structure": {"cell": {"a": 15.436, "b": 4.731, "c": 10.791, "beta": 130.63}, "sites": [["La", "4i", 0.2747, 0, 0.6708], ["La", "4i", 0.4131, 0, 0.2176], ["Pd", "2a", 0, 0, 0], ["S", "2b", 0, 0.5, 0], ["S", "4i", 0.0719, 0, 0.2707], ["S", "4i", 0.216, 0, 0.8625], ["S", "4i", 0.3632, 0, 0.4455]], "relaxed_in": "r²SCAN", "starting_structure": "a calculated one from the Open Quantum Materials Database"}, "ground_state": {"method": "r²SCAN", "program": "dft", "energy_above_hull_meV_per_atom": 88, "magnetic_order": "none"}, "notes_on_the_results": {"notes": ["In this method it is a semimetal, whose few free carriers depend on how the Fermi level is smeared. Their plasma energy comes out about 0.7 eV (1.1 along b, 0.4 at 14° from c and 0.2 at 27° from a), which is too rough to count as a value, and the plasmon gets none either.", "Up to 8 eV, the mean ε₂ of the transitions between bands has local peaks of 2.9 at 0.7 eV, 2.8 at 1.4 eV, 8.5 at 4.0 eV and 8.7 at 5.6 eV. It first reaches 1 at 0.45 eV.", "At 633 nm, depending on the polarisation, the reflectance runs from 22 to 24%, a contrast of 2 points.", "The absorption of a small sphere of it in water has no strong, clear peak between 0.5 and 5 eV, but rises to 30 μm² per μm³ by 5 eV. The sphere's plasmon needs ε₁ near −3.5 and a small ε₂.", "From 6.39 eV to 7.26 eV, ε₁ is negative for one polarisation and positive for another. But to count as hyperbolic it has to be larger in size than ε₂ in both, and no such range is 0.05 eV wide. Within that stretch it comes nearest at 6.95 eV, where ε is −0.70 + 6.1i at 12° from c and 0.86 + 7.4i at 29° from a.", "The remaining notes are on the crystal's structure and ground state.", "The ground state's bands, in r²SCAN, touch or overlap only slightly, and that functional can close a real gap."]}, "run_times": {"this_property": ["r²SCAN single point with independent-particle optics (12 atoms, 225 k-points, 189 bands, k·p interpolation between the k-points): 75 s on 16 vCPUs (AMD EPYC)."]}}